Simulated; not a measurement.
{"formula": "La2Pt6Ge", "space_group": "C2/m", "property": "plasma frequency and Fermi velocity", "method": {"name": "r²SCAN", "program": "The DFT code and BoltzTraP2 26.3.1", "known_error": "In our tests on 28 metals, its plasma frequencies missed the measured ones by 13% in the median and were mostly too high, most of all in the magnets Fe and FeSn, at 1.7 and 2.6 times the measured."}, "notes": ["BoltzTraP2 interpolated the bands from 2496 irreducible k-points. The sums over the Fermi surface are at 300 K, without spin–orbit coupling. The plasma frequency is Drude's, unscreened. All electrons are taken to have one mean free path λ, which isn't calculated. Correlations that make electrons heavier are left out."], "structure": {"cell": {"a": 9.861, "b": 5.704, "c": 6.31, "beta": 103.96}, "sites": [["La", "4i", 0.3603, 0, 0.156], ["Pt", "4i", 0.1192, 0, 0.6922], ["Pt", "8j", 0.138, 0.2542, 0.313], ["Ge", "2a", 0, 0, 0]], "relaxed_in": "r²SCAN", "starting_structure": "a calculated one from the Alexandria database"}, "values": {"plasma_frequency_eV": 3.39, "rms_fermi_velocity_1e5_m_per_s": 4.63, "resistivity_times_mean_free_path_1e-16_ohm_m2": 21.6, "lowest_plasma_frequency_eV": 3.08, "highest_plasma_frequency_eV": 3.69, "resistivity_times_mean_free_path_along_best_axis_1e-16_ohm_m2": 17.4, "resistivity_times_mean_free_path_along_worst_axis_1e-16_ohm_m2": 26.2}, "ground_state": {"method": "r²SCAN", "program": "dft", "energy_above_hull_meV_per_atom": 33, "magnetic_order": "none"}, "notes_on_the_results": {"notes": ["The plasma frequency is 3.69 eV at 10° from [101], 3.36 along b and 3.08 at 15° from [10−1], with a root mean square of 3.39. On their own k-mesh, these sums have 0.39 states per eV and atom at the Fermi level.", "The resistivity times λ is 17.4 × 10⁻¹⁶ Ω m² at 16° from [101], 23.3 along b and 26.2 at 9° from [10−1], with a harmonic mean of 21.6."]}, "run_times": {"this_property": ["r²SCAN single point with band energies, 9 runs (9 atoms, 288 k-points): from 10 s (bands at 355 k-points) to 30 s (bands at 889 k-points) on 16 vCPUs (AMD EPYC), summing to 3.2 min.", "BoltzTraP2, band interpolation and Boltzmann transport, 4 runs (9 atoms, 6 bands): from 5 s (129 irreducible k-points) to 35 s (2,496 irreducible k-points) on 4 vCPUs (AMD EPYC), summing to 51 s.", "Together these used 55 vCPU-minutes."]}}